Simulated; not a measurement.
{"formula": "BaCaSe2", "space_group": "R3m", "property": "orbital make-up of the electronic states", "method": {"name": "r²SCAN+rVV10, with Löwdin's projections of the states", "program": "our DFT code", "known_error": "In our tests on 61 crystals, our DFT code and VASP agreed within 0.05 eV on a centre and 1 point on a share nine times in ten, but another choice of orbitals often changes a share by 10 to 60% of itself, and typically moves a centre by 0.1 eV, or by 0.3 for an early metal's d and 0.7 for a metal's p."}, "notes": ["Our DFT code projects the states on free atoms' orbitals, made orthogonal by Löwdin's method, and our own script averages over energy, so counts and shares are approximate.", "A shell's centre is the mean energy of the middle 80% of its filled states, over all its element's atoms, and its marks are the means around their 10% and 90% points. Its count includes its share of the bonds, so a formally empty shell has one too.", "Energies are from the valence-band top, and states are counted down to −17 eV. A shell may have gaps between its marks, so its centre is a mean and needn't be a level. Weight in a distant band can pull a mark far out, and the centre too.", "The shares of the highest filled and the lowest empty state are means over any states that are degenerate with them. Those within 0.3 eV can differ, since a flatter band nearby can outweigh that state.", "The rest of the states lies in shells that aren't named, such as most elements' outer s, or in no orbital, as between the atoms. Most metals' empty p shells aren't projected on, so their neighbours' counts and shares take in part of that weight.", "The empty d shells of Ba and Ca are projected on for the shares, and not for the counts.", "The d shells of Ba and Ca are wide enough to take in part of the neighbours' states, so their weight in the filled states can be too high.", "These states are calculated without spin–orbit coupling, which would split Ba 5p and Se 4p.", "The remaining notes are on the crystal's structure and ground state.", "The gap in r²SCAN+rVV10 is typically 20 to 30% too narrow, by our tests."], "structure": {"cell": {"a": 4.322, "c": 22.647}, "sites": [["Ba", "3a", 0, 0, 0], ["Ca", "3a", 0, 0, 0.1694], ["Se", "3a", 0, 0, 0.5757], ["Se", "3a", 0, 0, 0.7608]], "relaxed_in": "r²SCAN+rVV10", "starting_structure": "a calculated one from the Alexandria database"}, "values": {"filled_shells": {"Ba 5p": {"electrons_per_atom": 6.0, "centre_eV": -12.43, "lower_mark_eV": -13.0, "upper_mark_eV": -11.2}, "Se 4p": {"electrons_per_atom": 5.4, "centre_eV": -1.3, "lower_mark_eV": -2.3, "upper_mark_eV": -0.6}}, "shares_within_0.3_eV_of_the_valence_band_top_percent": {"Se 4p": 91, "Ba 5d": 5, "Ca 3d": 2, "the rest": 3}, "shares_within_0.3_eV_of_the_conduction_band_bottom_percent": {"Ba 5d": 62, "Ca 3d": 25, "Se 4p": 5, "the rest": 8}, "shares_of_the_highest_filled_state_percent": {"Se 4p": 97, "the rest": 3}, "shares_of_the_lowest_empty_state_percent": {"Ba 5d": 59, "Ca 3d": 30, "Se 4p": 4, "the rest": 7}}, "ground_state": {"method": "r²SCAN+rVV10", "program": "our DFT code", "energy_above_hull_meV_per_atom": 101, "magnetic_order": "none"}, "notes_on_the_results": {"notes": ["The highest energy at which Ba 5p holds most of the states is −12.17 eV, and the next band begins 0.35 eV above that."]}, "run_times": {"this_property": ["Our DFT code, r²SCAN+rVV10 single point with density of states, 2 runs (4 atoms, 7×7×7 k-mesh, 15×15×15 k-mesh for the density of states): 9 to 30 s each on 16 vCPUs.", "Of these, the runs added for the analysis of the shells (methods run: r²SCAN+rVV10) used 2.4 vCPU-minutes.", "Of these, the runs added for the analysis of the band edges (methods run: r²SCAN+rVV10) used 8.0 vCPU-minutes.", "A calculation may also rest on runs that weren't added for it."]}}